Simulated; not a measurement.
{"formula": "KNiPO4·H2O", "space_group": "Pmn2_1", "property": "surface energy and band edges", "of": {"face": "(1 1 0)", "termination": "H, with O at 0.57 Å and O at 1.08 Å beneath it as cut"}, "method": {"name": "r²SCAN+U (U = 2.4 eV on Ni) on a slab, with HSE06 for the band edges that are marked so", "program": "dft", "known_error": "Magnets with a gap are untested, and on ten faces of other crystals ionisation energies were on average 0.8 eV too low in r²SCAN and 0.4 eV off in HSE06, and up to 1.7 and 1.1 too low. No slab in those tests had a U."}, "notes": ["The slab was started in the crystal's magnetic order, and no other was tried at the face.", "The band edges are the crystal's own, and leave out the face's states in the gap.", "The moments are sizes, for each element's outermost atoms, however deep those lie. Each is within a sphere whose radius is about 0.4 of its atom's shortest bond, so a change in that bond at the face changes the value by that alone.", "The cut isn't flat, but goes round some atoms.", "With a U, the d or f electrons at a face may have several states, and no other was sought.", "The slab is bare and stoichiometric. A learned potential (PET-OMat) chose its cut and starting positions, from which r²SCAN+U relaxed it, with its middle held. A reconstruction may have been missed.", "The remaining notes are on the crystal's structure and ground state.", "In our tests on oxides of divalent Mn or Ni, the gap in r²SCAN with a U was mostly too narrow, by up to 1.8 eV.", "r²SCAN+U can choose the wrong magnetic order, or give one to a crystal that really has none."], "structure": {"cell": {"a": 5.544, "b": 8.208, "c": 4.723}, "sites": [["K", "2a", 0, 0.0459, 0], ["Ni", "2a", 0, 0.4837, 0.1341], ["H", "4b", 0.1403, 0.308, 0.5515], ["P", "2a", 0, 0.7104, 0.5596], ["O", "2a", 0, 0.2911, 0.4296], ["O", "2a", 0, 0.6814, 0.8792], ["O", "2a", 0, 0.8916, 0.4966], ["O", "4b", 0.2221, 0.6243, 0.4155]], "relaxed_in": "r²SCAN+U (U = 2.4 eV on Ni)", "starting_structure": "a calculated one from the Materials Project", "slab": {"atoms": 120, "thickness_A": 27.6, "surface_cell": {"a": 4.72, "b": 9.91, "gamma": 90.0}}}, "values": {"surface_energy_J_per_m2": 0.5, "ionisation_energy_eV": 5.61, "electron_affinity_eV": 1.35, "ionisation_energy_hse06_eV": 6.33, "electron_affinity_hse06_eV": 0.8, "gap_at_face_eV": 3.44, "empty_surface_states_below_conduction_bottom_eV": 0.82, "tensile_surface_stress_averaged_over_directions_N_per_m": 0.1, "outer_atoms_move_out_from_slab_middle_A": {"H": -0.27}, "moment_within_spheres_of_topmost_atoms_μB": {"Ni": 1.66}, "their_moment_within_spheres_in_the_crystal_μB": {"Ni": 1.72}}, "ground_state": {"method": "r²SCAN+U", "program": "dft", "energy_above_hull_meV_per_atom": 0, "magnetic_order": "antiferromagnetic"}, "notes_on_the_results": {"notes": ["The cut breaks 12.8 K–O (2.82 to 3.14 Å) and 4.3 Ni–O (2.06 Å) bonds per nm², besides 4.3 K–O (3.36 Å) contacts and 4.3 H···O (1.96 Å) hydrogen bonds, for the two new faces together.", "Another cut of this face gives 0.6 J/m²."]}, "run_times": {"this_property": ["The learned potential PET-OMat, first guess at the structure, which DFT may not use (40 atoms): 16 s on 4 vCPUs (AMD EPYC).", "The learned potential PET-OMat, screening and relaxations of candidate slabs, 4 runs: from 2.9 min (at most 96 atoms, 1 face) to 14 min (at most 200 atoms, 9 faces) on 16 vCPUs, summing to 26 min.", "r²SCAN+U relaxation in a fixed cell, 8 runs (spin-polarised, cell with vacuum): from 61 s (80 atoms, 4 k-points, 8 steps) to 5.7 min (120 atoms, 8 k-points, 8 steps) on 16 vCPUs, summing to 20 min.", "r²SCAN+U single point, 15 runs (spin-polarised): from 22 s (40 atoms, 30 k-points) to 3.3 min (120 atoms, 15 k-points, cell with vacuum) on 16 vCPUs, summing to 21 min.", "r²SCAN+U single point with band energies, 6 runs (spin-polarised): from 10 s (40 atoms, 16 k-points, bands at 1 k-point) to 8.2 min (120 atoms, 10 k-points, bands at 18 k-points, cell with vacuum) on 16 vCPUs, summing to 24 min.", "HSE06 single point with band energies (40 atoms, 16 k-points, bands at 2 k-points, spin-polarised): 2.2 min on 16 vCPUs (AMD EPYC).", "HSE06 single point, 4 runs (80 atoms, spin-polarised, cell with vacuum): from 3.5 min to 8.3 min (both of those: 6 k-points) on 16 vCPUs, summing to 24 min.", "Together these used 31 vCPU-hours.", "These runs were for 4 cuts of its faces together."]}}